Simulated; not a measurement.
{"fragment": "Rh(acac)(CO)2", "formula": "RhC7H7O4", "covered_by": "CO*, 12 in the cell, or 7.6 a nm²", "abbreviations": {"acac": "acetylacetonate, C5H7O2"}, "face": "Rh(111)", "about": "Part of a network of reactions for the thermal atomic layer deposition of Rh on itself. The slab was cut from the crystal at rev-vdW-DF2's lattice (a = 3.811 Å), and is 6.6 Å thick, with its lowest 50% of atoms held. In rev-vdW-DF2's tests of this slab with Cl, CO and an adatom, a finer k-mesh than the energies' moved an energy of adsorption by up to 0.01 eV (0.6%), a wider cell (where the site was the same) by 0.04 eV (2.1%), and more held layers by 0.06 eV (3.0%), where the percentages are of those energies' mean size. The clean slab has no moment in rev-vdW-DF2, but r²SCAN+rVV10 has a magnetic state that is 3 meV an atom lower, which isn't used.", "method": "Plane-wave PAW DFT in our DFT code. rev-vdW-DF2 made the structures and vibrations, from starts that learned potentials proposed, and r²SCAN+rVV10, optB88-vdW and RPBE are single points on those structures. optB88-vdW is close kin to rev-vdW-DF2, so their agreement shows little. RPBE has no dispersion, so it binds large fragments too weakly, to the slab and to each other. A star marks what is adsorbed. Energies are electronic, with no zero-point energy unless they say so. PET-MAD ran with D3 dispersion. The slab is Rh100, with its lowest 50 atoms held, in a cell of 1.57 nm² by 25 Å, with a dipole correction. Its k-mesh is 2×2 shifted for structures and 3×3 for energies, which are extrapolated from a Gaussian smearing of 0.2 eV. Each energy had a search for lower electronic states. rev-vdW-DF2's also tested for a magnet, and the other methods have spin only where it found one. In a bond or a structure the slab's atoms are marked (s) and the layer's (l), and z is from the slab's highest atom under the layer alone. Atoms count as bonded within 1.22 times the sum of their covalent radii plus 0.1 Å, and hollows of different stacking aren't told apart. Wavenumbers are with the slab held still, so by the reduced mass the stretch of a bond to one of its atoms is too low, by up to about half where that atom is much the lighter. The layer is held still too, so the stretch of a heavy atom's bond to one of its light atoms can be several times too low. The layer's copies are spectators, and whatever the equation names is added to them. Every structure has that same count, which stay whole on the slab but are arranged anew, and its energy is taken against the layer alone, as its own search arranged it, which needn't be the lowest way. What is added can squeeze the spectators into the rest of a small cell, which can cost more than on a wide face at this coverage. Only a metal atom that is added, bare or in a complex, may bond to spectators, and not if one of its ligands is their like. Any other bond to one counts as another species, and so as another step. Whether such a layer would form, or last at a process's temperature, isn't tested here.", "the_layer_alone_in_rev-vdW-DF2": {"copies_by_their_bonds": {"C to 3 Rh": 9, "C to 1 Rh": 3}}, "known_errors": ["Against 9 binding energies of H, O and small molecules on Ru, Rh and Ir, derived from measurements, the mean absolute error was 0.33 eV (29% of the mean size) in rev-vdW-DF2, 0.49 (43%) in r²SCAN+rVV10, 0.33 (29%) in optB88-vdW and 0.29 (25%) in RPBE. In rev-vdW-DF2, all of them were too strong. RPBE's error is mostly that of NH₃ and two alkanes, which it binds too weakly or not at all. In rev-vdW-DF2, 7 differences between them of over 0.2 eV (0.61 on average) were 25% off, and 100% had the right sign. So rev-vdW-DF2 missed our pass mark (0.2 eV and 25%, with differences under 50% off and 85% right in sign). Trends between faces are barely tested. No measured case had a halogen, a precursor or a large ligand, or was on Mo or a compound.", "In all 26 whole reactions that were checked against tabulated enthalpies (of metal halides, carbonyls and RuO₄), all four methods put the way from the gaseous precursor to the film too far uphill, by a mean 1.6 to 1.9 eV a molecule (47% to 57% of the mean size). Their spread doesn't show this error, and how it's shared among the steps is unknown.", "That check is of clean faces. Among spectators only two values were checked, water's binding among O on Ru and CO's barrier to burning among O on Rh (with 0.44 of a layer, against the measured 0.5), and the mean absolute error was 0.18 eV (20% of the mean size) in rev-vdW-DF2, 0.33 (37%) in r²SCAN+rVV10, 0.18 (21%) in optB88-vdW and 0.27 (30%) in RPBE. These are too few for a pass.", "A lower arrangement may exist. A fragment that is no step's reactant has seldom had such a start.", "Of 161 random states and tops on covered faces, a search twice as long from another seed found one lower by over 0.1 eV for 29 (18%), by 1.12 eV at most, and only a higher one for 25. It found one for 1 of the 2 that had none.", "In 14 random cases with no spin in the narrower cells, VASP's r²SCAN+rVV10 gave the saddles' heights over their two ends within 0.008 eV of this program's on average (1.0% of their mean size), and 0.04 eV at worst."], "search": "The learned potential PET-MAD relaxed 56 starts, and then 32 changes to the lowest. The starts brought the free molecule down onto the layer or into a hole in it, or took its poses from the clean face, so a lower form may lie behind a barrier. Another learned potential relaxed the lowest again. DFT relaxed 5 of the proposed structures.", "reaction": "Rh(acac)(CO)2(g) → Rh(acac)(CO)2*", "its_energy_eV": {"covered": {"rev-vdW-DF2": -2.38, "r²SCAN+rVV10": -2.96, "optB88-vdW": -2.55, "RPBE": 0.2, "range": "3.16 eV, 156% of their mean size (0.58 eV without RPBE)", "signs": "differ, but only by RPBE's"}, "clean": {"rev-vdW-DF2": -3.27, "r²SCAN+rVV10": -3.95, "optB88-vdW": -3.27, "RPBE": -0.67}}, "rise_from_the_clean_face_eV": {"rev-vdW-DF2": 0.89, "r²SCAN+rVV10": 0.98, "optB88-vdW": 0.73, "RPBE": 0.87, "range": "0.25 eV, 29% of their mean size (0.25 eV without RPBE)", "signs": "agree"}, "entrance": "PET-MAD pressed the molecule through the layer onto the slab and lifted it off in several ways, and DFT relaxed only the highest point of the lowest one or two, with the height of its centre held and springs that keep its bonds from stretching far, which can raise it. A point whose layer then moved by over 0.8 Å is passed over, so the easiest way in may be lower. It lay 3.5 Å from the slab, and at -0.12 eV against the free molecule in rev-vdW-DF2. So no clear barrier over the gas was seen, but the potential may hide one further in. The layer moved by up to 0.8 Å in that relaxation, so a point further in may lie higher.", "in_rev-vdW-DF2": {"bonded": "Rh to 3 Rh; C to 1 Rh (×2)", "bonded_on_the_clean_face": "Rh to 3 Rh; C to 1 Rh (×4); O to 1 Rh", "bonds_to_the_slab_Å": {"Rh1–Rh(s)": [2.6, 2.69, 2.74], "C16–Rh(s)": [1.94], "C18–Rh(s)": [1.94]}, "own_bonds_Å": {"C2–C6": 1.5, "Rh1–O7": 2.02, "C6–O7": 1.29, "C6–C8": 1.4, "C8–C10": 1.4, "C10–C11": 1.5, "Rh1–O15": 2.01, "C10–O15": 1.29, "Rh1–C16": 2.05, "C16–O17": 1.17, "Rh1–C18": 2.08, "C18–O19": 1.17}, "bader_charge_e": 0.11, "bader_charges_e": {"Rh1": 0.71, "C2": 0.02, "C6": 0.72, "O7": -1.03, "C8": -0.01, "C10": 0.72, "C11": 0.02, "O15": -1.03, "C16": 0.87, "O17": -1.06, "C18": 0.88, "O19": -1.05}, "work_function_eV": {"the_layer_alone": 6.87, "with_it": 5.73}, "wavenumbers_cm-1": "24 60 75 78 86 95 97 98 110 117 165 178 206 216 232 263 277 288 338 385 408 409 446 448 455 478 536 608 645 677 788 921 939 1002 1005 1012 1016 1174 1260 1338 1344 1358 1405 1415 1425 1432 1509 1517 1851 1871 2963 2974 3020 3037 3065 3090 3121", "to_the_nearest_spectators_Å": ["H12–O(l) 2.38", "H5–O(l) 2.48", "O15–O(l) 2.85"], "structure_Å": "Rh1 0.00 0.00 2.11; C2 2.65 1.64 5.10; H3 2.68 2.71 5.36; H4 2.69 1.06 6.03; H5 3.51 1.39 4.47; C6 1.36 1.33 4.39; O7 1.49 0.84 3.20; C8 0.14 1.56 5.04; H9 0.19 1.98 6.05; C10 -1.12 1.41 4.46; C11 -2.35 1.85 5.20; H12 -2.71 2.79 4.76; H13 -2.14 2.00 6.26; H14 -3.14 1.10 5.07; O15 -1.35 0.91 3.29; C16 1.41 -1.48 1.91; O17 1.90 -2.09 2.78; C18 -1.52 -1.41 1.97; O19 -2.00 -1.98 2.88; Rh(s) -1.44 -1.10 0.06; Rh(s) -0.11 1.23 -0.18; Rh(s) 1.27 -1.11 0.01; O(l) -3.01 3.79 2.63; O(l) 4.44 0.02 2.63; O(l) -4.09 0.67 2.57"}, "run_times": ["a search for a fragment's layers with the learned potential PET-MAD (162 atoms): 3,281 s on 16 vCPUs (AMD EPYC).", "anneals by molecular dynamics, and relaxations with a learned potential, and not DFT (124 atoms): 139 s on one shared H100.", "relaxations with a learned potential, and not DFT, 2 runs (124 to 143 atoms): 2 to 5 s each on one shared H100.", "rev-vdW-DF2 relaxation of a slab in our DFT code, 9 runs (124 to 143 atoms): 182 to 1,291 s each on 16 vCPUs (AMD EPYC, Intel Xeon).", "rev-vdW-DF2 single point on a slab in our DFT code, with a search for lower electronic states, 6 runs (124 to 143 atoms): 150 to 2,929 s each on 16 vCPUs (AMD EPYC, Intel Xeon).", "a search for a fragment's poses with the learned potential PET-MAD (119 atoms): 940 s on 16 vCPUs (AMD EPYC).", "a search for a fragment's poses among spectators with the learned potential PET-MAD (143 atoms): 1,768 s on 16 vCPUs (AMD EPYC).", "r²SCAN+rVV10 single point on a slab in our DFT code, with a search for lower electronic states, 4 runs (124 to 143 atoms): 574 to 824 s each on 16 vCPUs (AMD EPYC, Intel Xeon).", "optB88-vdW single point on a slab in our DFT code, with a search for lower electronic states, 3 runs (124 to 143 atoms): 193 to 476 s each on 16 vCPUs (AMD EPYC, Intel Xeon).", "RPBE single point on a slab in our DFT code, with a search for lower electronic states, 3 runs (124 to 143 atoms): 93 to 162 s each on 16 vCPUs (AMD EPYC, Intel Xeon).", "rev-vdW-DF2 force constants of an adsorbate by finite differences in our DFT code, 4 runs (143 atoms): 1,312 to 2,961 s each on 16 vCPUs (AMD EPYC, Intel Xeon).", "rev-vdW-DF2 relaxation with a molecule's height held in our DFT code, with the learned potential PET-MAD choosing the steps, 2 runs (143 atoms): 1,066 to 2,561 s each on 16 vCPUs (AMD EPYC, Intel Xeon).", "rev-vdW-DF2 single point on a slab in our DFT code, with a search for lower electronic states (143 atoms): 1,762 s on 32 vCPUs (Intel Xeon).", "optB88-vdW single point on a slab in our DFT code, with a search for lower electronic states (143 atoms): 828 s on 32 vCPUs (Intel Xeon).", "RPBE single point on a slab in our DFT code, with a search for lower electronic states (143 atoms): 442 s on 32 vCPUs (Intel Xeon)."]}